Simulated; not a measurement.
{"formula": "BaAs2O6", "space_group": "C2/c", "property": "phonon spectrum", "method": {"name": "harmonic phonons by finite displacements in r²SCAN", "program": "The DFT code for the forces and phonopy 4.13 for the interpolation, with our own scripts for the force constants and sums", "known_error": "In our tests of r²SCAN on insulators without moments, the highest optical frequency at Γ, without any longitudinal shift, was typically 1.3% from the measured one (91 crystals) and the entropy at 298 K 1.2% (62), with nine in ten within about 6 and 4%, but one soft polar mode was 30% too low."}, "notes": ["The force constants are from frozen waves at 9 distinct wavevectors, on a superlattice that is at least 14 Å across.", "The LO–TO splitting is from Born charges and ε∞ found by perturbation theory with r²SCAN.", "The optical frequencies at Γ are without the shift of the longitudinal modes.", "The sums over the modes are given whether or not the crystal survives to each temperature, and leave out anharmonicity and thermal expansion.", "An instability between the calculated wavevectors could be missed, as could a weak one to a uniform strain.", "The Debye temperature is that of a Debye spectrum with the same mean frequency, and can lie far from the usual one, which rests on the sound waves.", "The dispersion's lines are in the reciprocal axes of the conventional cell, and run from Γ up to the wave that doubles the primitive cell. A point with * is interpolated, which is least sure for the lowest branches, and can make a real mode imaginary. At ζ = 0 the longitudinal modes have their shift for that direction.", "Wavevectors q are in the reciprocal axes of the conventional cell. After ≡ comes the shortest equivalent one.", "The remaining notes are on the crystal's structure and ground state.", "A real form can lie above another if it is made at high pressure or temperature. DFT can also misrank two forms, as r²SCAN puts rutile above anatase, and hcp Co above bcc.", "The gap in r²SCAN is typically 20 to 30% too narrow, by our tests."], "values": {"has_imaginary_modes": false, "highest_frequency_cm-1": 959, "optical_frequencies_at_gamma_cm-1": [66, 68, 78, 93, 104, 110, 116, 117, 132, 158, 179, 190, 204, 216, 217, 218, 235, 270, 270, 302, 308, 329, 331, 334, 350, 384, 391, 394, 406, 430, 437, 498, 498, 505, 534, 548, 593, 599, 621, 639, 674, 688, 698, 724, 740, 759, 769, 882, 887, 916, 925], "highest_longitudinal_frequency_at_gamma_cm-1": 956, "frequencies_at_zone_boundary_cm-1": {"q = (1, 0, 0) ≡ (0, 1, 0)": [37, 40, 47, 54, 79, 87, 94, 102, 106, 111, 121, 122, 160, 176, 194, 201, 217, 218, 224, 235, 274, 279, 289, 304, 320, 346, 350, 372, 381, 384, 398, 427, 436, 444, 487, 505, 505, 535, 581, 599, 620, 639, 654, 673, 699, 710, 724, 740, 768, 770, 882, 905, 916, 925], "q = (1/2, 1/2, 0)": [49, 62, 78, 80, 84, 86, 92, 101, 112, 116, 118, 142, 152, 175, 177, 205, 213, 227, 233, 258, 263, 278, 287, 315, 323, 338, 341, 356, 377, 382, 402, 403, 420, 438, 501, 517, 519, 538, 558, 582, 600, 624, 629, 684, 686, 723, 739, 744, 759, 762, 882, 884, 928, 929], "q = (0, 0, 1/2)": [58, 58, 79, 79, 88, 88, 97, 97, 131, 131, 142, 142, 157, 157, 189, 189, 220, 220, 250, 250, 276, 276, 305, 305, 323, 323, 334, 334, 365, 365, 402, 402, 449, 449, 492, 492, 538, 538, 568, 568, 621, 621, 674, 674, 697, 697, 729, 729, 761, 761, 876, 876, 935, 935], "q = (1/2, 1/2, 1/2)": [68, 77, 86, 88, 92, 97, 100, 104, 113, 115, 139, 143, 147, 176, 186, 196, 214, 221, 237, 259, 271, 279, 280, 309, 313, 324, 325, 343, 374, 374, 401, 410, 449, 449, 489, 499, 522, 541, 569, 575, 624, 625, 674, 674, 693, 694, 730, 730, 759, 763, 870, 889, 918, 958], "q = (1, 0, 1/2)": [70, 70, 79, 79, 84, 84, 107, 107, 124, 124, 136, 136, 154, 154, 195, 195, 214, 214, 262, 262, 273, 273, 302, 302, 311, 311, 338, 338, 376, 376, 394, 394, 451, 451, 503, 503, 523, 523, 572, 572, 622, 622, 674, 674, 696, 696, 728, 728, 761, 761, 876, 876, 935, 935]}, "dispersion_cm-1": {"(ζ, 0, 0)": {"ζ = 0": [0, 0, 0, 67, 74, 78, 103, 104, 111, 116, 117, 150, 158, 179, 196, 204, 216, 217, 218, 253, 270, 271, 302, 308, 329, 333, 334, 350, 384, 391, 396, 406, 430, 437, 498, 505, 520, 534, 548, 593, 599, 625, 639, 674, 688, 724, 740, 745, 759, 769, 882, 887, 925, 932], "ζ = 1/2*": [55, 61, 74, 78, 81, 89, 93, 102, 111, 116, 119, 143, 154, 171, 176, 211, 211, 228, 231, 255, 270, 272, 293, 307, 331, 333, 345, 356, 375, 385, 393, 409, 420, 438, 501, 515, 520, 540, 556, 582, 600, 623, 629, 684, 686, 722, 741, 744, 757, 763, 882, 884, 928, 929], "ζ = 1": [37, 40, 47, 54, 79, 87, 94, 102, 106, 111, 121, 122, 160, 176, 194, 201, 217, 218, 224, 235, 274, 279, 289, 304, 320, 346, 350, 372, 381, 384, 398, 427, 436, 444, 487, 505, 505, 535, 581, 599, 620, 639, 654, 673, 699, 710, 724, 740, 768, 770, 882, 905, 916, 925]}, "(0, ζ, 0)": {"ζ = 0": [0, 0, 0, 66, 67, 78, 93, 104, 110, 116, 128, 132, 158, 179, 190, 204, 217, 218, 222, 235, 270, 289, 302, 311, 329, 331, 334, 350, 384, 394, 406, 427, 437, 443, 498, 498, 505, 534, 581, 599, 621, 639, 654, 674, 698, 710, 724, 740, 769, 769, 882, 906, 916, 925], "ζ = 1/2*": [20, 27, 50, 58, 62, 78, 98, 105, 108, 118, 121, 127, 159, 177, 192, 204, 217, 220, 221, 235, 272, 284, 294, 313, 315, 344, 348, 353, 382, 396, 398, 427, 436, 444, 491, 503, 505, 535, 581, 599, 621, 639, 654, 673, 698, 710, 724, 740, 768, 770, 882, 905, 916, 925], "ζ = 1": [37, 40, 47, 54, 79, 87, 94, 102, 106, 111, 121, 122, 160, 176, 194, 201, 217, 218, 224, 235, 274, 279, 289, 304, 320, 346, 350, 372, 381, 384, 398, 427, 436, 444, 487, 505, 505, 535, 581, 599, 620, 639, 654, 673, 699, 710, 724, 740, 768, 770, 882, 905, 916, 925]}, "(0, 0, ζ)": {"ζ = 0": [0, 0, 0, 67, 69, 78, 95, 104, 116, 117, 125, 146, 158, 179, 190, 204, 216, 217, 218, 246, 270, 271, 302, 308, 329, 334, 343, 350, 384, 391, 406, 414, 430, 437, 498, 503, 505, 548, 586, 593, 599, 622, 639, 674, 688, 724, 740, 745, 759, 769, 882, 887, 920, 925], "ζ = 1/4": [46, 47, 77, 78, 86, 93, 100, 109, 110, 121, 131, 143, 159, 177, 180, 194, 206, 221, 224, 255, 261, 276, 293, 312, 322, 337, 340, 354, 377, 382, 404, 404, 433, 443, 488, 507, 535, 537, 567, 582, 613, 617, 657, 680, 686, 724, 730, 737, 756, 766, 878, 881, 927, 930], "ζ = 1/2": [58, 58, 79, 79, 88, 88, 97, 97, 131, 131, 142, 142, 157, 157, 189, 189, 220, 220, 250, 250, 276, 276, 305, 305, 323, 323, 334, 334, 365, 365, 402, 402, 449, 449, 492, 492, 538, 538, 568, 568, 621, 621, 674, 674, 697, 697, 729, 729, 761, 761, 876, 876, 935, 935]}}, "density_of_states": {"bin_width_cm-1": 50, "percent_of_modes": [1, 12, 10, 6, 7, 7, 7, 7, 6, 3, 5, 4, 4, 5, 5, 4, 0, 4, 3, 1]}, "mean_frequency_cm-1": 398, "mean_frequency_by_element_cm-1": {"Ba": 97, "As": 312, "O": 477}, "debye_temperature_of_the_mean_frequency_K": 764, "widest_gap_cm-1": 99, "branch_groups": [{"branches": 34, "range_cm-1": [0, 453], "kinetic_energy_percent": {"O": 54, "As": 29, "Ba": 18}}, {"branches": 16, "range_cm-1": [486, 770], "kinetic_energy_percent": {"O": 90}}, {"branches": 2, "range_cm-1": [869, 906], "kinetic_energy_percent": {"O": 89, "As": 11}}, {"branches": 2, "range_cm-1": [916, 959], "kinetic_energy_percent": {"O": 76, "As": 24}}], "zero_point_energy_meV_per_atom": 74.0, "vibrational_free_energy_meV_per_atom": {"50 K": 74, "100 K": 72, "200 K": 62, "298 K": 45, "600 K": -41, "1000 K": -208}, "vibrational_entropy_J_per_K_mol_atoms": {"50 K": 1.8, "100 K": 5.7, "200 K": 13.2, "298 K": 19.7, "600 K": 34.0, "1000 K": 46.0}, "isochoric_heat_capacity_J_per_K_mol_atoms": {"50 K": 3.6, "100 K": 7.9, "200 K": 14.1, "298 K": 18.0, "600 K": 22.6, "1000 K": 24.0}, "isochoric_specific_heat_at_298_K_J_per_g_K": 0.423, "mean_on_site_force_constant_N_per_m": {"Ba": 91, "As": 668, "O": 268}, "rms_displacement_along_one_axis_at_298_K_Å": {"Ba": 0.09, "As": 0.076, "O": 0.096}, "rms_displacement_along_one_axis_at_0_K_Å": {"Ba": 0.038, "As": 0.036, "O": 0.057}, "rms_displacement_by_axis_at_298_K_Å": {"Ba": {"a": 0.094, "b": 0.086, "c": 0.095}, "As": {"a": 0.077, "b": 0.071, "c": 0.072}, "O": {"a": 0.096, "b": 0.094, "c": 0.095}}}, "structure": {"cell": {"a": 7.358, "b": 17.848, "c": 4.991, "beta": 128.47}, "sites": [["Ba", "4e", 0, 0.1442, 0.25], ["As", "4e", 0, 0.5344, 0.25], ["As", "4e", 0, 0.6878, 0.25], ["O", "8f", 0.1443, 0.2678, 0.6459], ["O", "8f", 0.1776, 0.4695, 0.6059], ["O", "8f", 0.1834, 0.3844, 0.0374]], "relaxed_in": "r²SCAN", "starting_structure": "a calculated one from the Materials Project"}, "ground_state": {"method": "r²SCAN", "program": "dft", "energy_above_hull_meV_per_atom": 10, "magnetic_order": "none"}, "notes_on_the_results": {"notes": ["The zone's boundary is listed only where a wave doubles the cell. The softest mode there has 40% of its kinetic energy on Ba, 34% on O and 26% on As. O moves furthest.", "The remaining notes are on the crystal's structure and ground state.", "The crystal lies 10 meV per atom above another structure of this formula, one built by analogy with a form of SrAs₂O₆, in space group P6_3/mcm."]}, "run_times": {"this_property": ["r²SCAN single point, 31 runs (18 atoms, 48 k-points): 17 to 23 s each on 4 vCPUs (AMD EPYC), summing to 10 min.", "r²SCAN single point, 43 runs (36 atoms, 24 k-points): 13 to 21 s each on 16 vCPUs (AMD EPYC), summing to 12 min.", "r²SCAN single point, 109 runs: from 8 s (36 atoms, 24 k-points) to 31 s (72 atoms, 12 k-points) on 16 vCPUs (AMD EPYC), summing to 35 min.", "r²SCAN DFPT permittivity and Born charges with their ground state (18 atoms, 36 k-points, further k-points of its own for the field's response): 17 s on 16 vCPUs (AMD EPYC).", "phonopy, phonon spectrum and thermal properties from given force constants (18 atoms): 24 s on 4 vCPUs (Intel Xeon).", "phonopy, phonon density of states from given force constants (18 atoms): 10 s on 4 vCPUs (Intel Xeon).", "phonopy, phonon dispersion from given force constants (18 atoms): 2 s on 4 vCPUs (AMD EPYC).", "Together these used 13 vCPU-hours."]}}